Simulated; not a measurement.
{"material": "amorphous Al₂O₃ on InAlAs₂", "family": "amorphous insulators on silicon, germanium and other cubic channels", "design": {"channel": "InAlAs2", "host": "Al", "guest": null, "share": 0.1, "nitrogen": 0}, "what": "one periodic stack of amorphous Al₂O₃ and InAlAs₂(001), with two interfaces", "formula": "Al92In24As40O114", "method": "A stack is periodic, with two abrupt interfaces on InAlAs₂(001), and has no native oxide, interlayer, hydrogen or fixed charge. Both of the channel's faces end in Al and In. The insulator has just enough extra anions to take the electrons of the faces' cut bonds. The channel is an unstrained, ordered cell of eight atoms, and not a random alloy. The insulator was melted and quenched between the faces by the learned potential PET-MAD, with every mass set to 25 u, under restraints that keep the channel whole, its back bonds free of anions, the anions apart and the film unpolarised. Then r²SCAN relaxed it for up to about eight steps at one k-point, with the channel's inner planes held, and lined up the two sides by the potentials at their atoms. The insulator's edges are medians over 6 cells of the glass alone, which PET-MAD quenched and r²SCAN relaxed. They are from PBE0 with 1/ε∞ of exact exchange, in one snapshot of PET-MAD's zero-point and 300 K vibrations. The channel's edges are HSE06's at r²SCAN's lattice, with the valence edge raised as spin–orbit coupling raises r²SCAN's. The code is our DFT code, but for the channel's lattice and spin–orbit shift and the glass's ε∞, which are VASP's.", "check_against_measurements": {"summary": "This method failed its check, against internal photoemission from one group on 12 channels and photoemission from seven groups on silicon. Between channels, a change in the insulator's conduction edge over the channel's valence edge was 0.68 eV off (root mean square), where 0.5 was allowed and predicting no change gives 0.70. A change of insulator was 0.69 eV off for electrons, against 0.64, and 0.87 for holes, against 0.92. Without silica, both were about twice as far off as predicting no change. Against internal photoemission, the conduction edges of insulators other than silica lay 0.5 eV too low on silicon, on average, and 0.5 eV too high on germanium. Barriers for holes were 0.7 eV too high on average, and Al₂O₃'s and HfO₂'s on silicon 0.9 to 2.3 eV too high. Nine of the alloy channels weren't compared, SiGe among them. The channel's gap, which the barrier for electrons subtracts, is unchecked, as are the density, the permittivity and the bonds.", "properties": {}}, "caveats": ["The potential feels no long-range field, and it sets where the ions near the interface end up, and so the interface's dipole. Melting eight pairs again in r²SCAN moved their mean barriers by up to 0.7 eV, and the standard errors leave that out.", "A stack has a gap if r²SCAN gives it over 0.3 eV at its one k-point. The others are averaged in, and the mean is unsound if they are the majority.", "By our own rule, a cell is partly crystallised if its cations' strongest Bragg peak is over half a perfect crystal's. Glassy ones have 0.15 to 0.4 of it, and some lie between.", "The hybrid's gaps of these glasses can miss those of real films by about 2 eV either way. Silica's is 9.9 eV against a measured 8.9 (Afanas'ev and Stesmans, 2000)."], "against_photoemission": "In this design's mean, the insulator's conduction edge over the channel's valence edge is 0.31 eV below one group's measured value, and the barrier for holes is 1.51 eV above what follows from that group's gap of the insulator.", "this_stack": {"electron_barrier_ev": 1.731, "hole_barrier_ev": 4.158, "r2scan_gap_at_one_k_point_ev": 1.654}, "mean_of_all_stacks": {"electron_barrier_ev": 1.977, "hole_barrier_ev": 3.912, "percent_with_a_gap": 100.0}, "partly_crystallised": false, "strongest_bragg_peak_of_the_cations": 0.274, "mean_atom_of_the_channel_faces": {"bonds_to_insulator_anions": 2.25, "bonds_to_insulator_cations": 0.375, "bonds_along_the_face": 0.0, "share_with_under_four_bonds": 0.0}, "largest_force_left_ev_angstrom": 0.154, "quench_ps": 14.7, "structure_from_learned_potential": {"lattice_angstrom": [[11.771, 0.0, 0.0], [0.0, 11.771, 0.0], [0.0, 0.0, 30.985]], "sites_fractional": [["Al", 0.0064, 0.9978, 0.4838], ["In", 0.2526, 0.2516, 0.4734], ["Al", 0.036, 0.5206, 0.465], ["In", 0.2495, 0.7458, 0.4563], ["Al", 0.5254, 0.0387, 0.4911], ["In", 0.7536, 0.2614, 0.4654], ["Al", 0.51, 0.5164, 0.4855], ["In", 0.7969, 0.7775, 0.4712], ["As", 0.1237, 0.3728, 0.4227], ["As", 0.3965, 0.1262, 0.4306], ["As", 0.1037, 0.8829, 0.424], ["As", 0.4032, 0.6192, 0.4254], ["As", 0.6071, 0.3894, 0.4284], ["As", 0.9009, 0.1281, 0.4291], ["As", 0.6167, 0.8836, 0.4369], ["As", 0.8984, 0.6308, 0.4223], ["Al", 0.0008, 0.2491, 0.3782], ["In", 0.253, 0.0047, 0.3811], ["Al", 0.0041, 0.7561, 0.3759], ["In", 0.2599, 0.5054, 0.3784], ["Al", 0.5027, 0.2551, 0.3807], ["In", 0.7516, 0.0025, 0.3833], ["Al", 0.5102, 0.7569, 0.3822], ["In", 0.7497, 0.504, 0.3804], ["As", 0.1142, 0.125, 0.3324], ["As", 0.3858, 0.375, 0.3324], ["As", 0.1142, 0.625, 0.3324], ["As", 0.3858, 0.875, 0.3324], ["As", 0.6142, 0.125, 0.3324], ["As", 0.8858, 0.375, 0.3324], ["As", 0.6142, 0.625, 0.3324], ["As", 0.8858, 0.875, 0.3324], ["Al", 0.0, 0.0, 0.2849], ["In", 0.25, 0.25, 0.2849], ["Al", 0.0, 0.5, 0.2849], ["In", 0.25, 0.75, 0.2849], ["Al", 0.5, 0.0, 0.2849], ["In", 0.75, 0.25, 0.2849], ["Al", 0.5, 0.5, 0.2849], ["In", 0.75, 0.75, 0.2849], ["As", 0.1142, 0.375, 0.2374], ["As", 0.3858, 0.125, 0.2374], ["As", 0.1142, 0.875, 0.2374], ["As", 0.3858, 0.625, 0.2374], ["As", 0.6142, 0.375, 0.2374], ["As", 0.8858, 0.125, 0.2374], ["As", 0.6142, 0.875, 0.2374], ["As", 0.8858, 0.625, 0.2374], ["Al", 0.0, 0.25, 0.1899], ["In", 0.25, 0.0, 0.1899], ["Al", 0.0, 0.75, 0.1899], ["In", 0.25, 0.5, 0.1899], ["Al", 0.5, 0.25, 0.1899], ["In", 0.75, 0.0, 0.1899], ["Al", 0.5, 0.75, 0.1899], ["In", 0.75, 0.5, 0.1899], ["As", 0.1142, 0.125, 0.1425], ["As", 0.3858, 0.375, 0.1425], ["As", 0.1142, 0.625, 0.1425], ["As", 0.3858, 0.875, 0.1425], ["As", 0.6142, 0.125, 0.1425], ["As", 0.8858, 0.375, 0.1425], ["As", 0.6142, 0.625, 0.1425], ["As", 0.8858, 0.875, 0.1425], ["Al", 0.9958, 0.0034, 0.0935], ["In", 0.2492, 0.2494, 0.096], ["Al", 0.9998, 0.5004, 0.0958], ["In", 0.2475, 0.7557, 0.0942], ["Al", 0.4934, 0.0068, 0.093], ["In", 0.7505, 0.2443, 0.0931], ["Al", 0.4982, 0.5053, 0.0941], ["In", 0.7505, 0.7476, 0.0937], ["As", 0.1041, 0.3671, 0.0493], ["As", 0.3688, 0.1299, 0.0429], ["As", 0.1138, 0.8847, 0.045], ["As", 0.3866, 0.6362, 0.0496], ["As", 0.6223, 0.3811, 0.0457], ["As", 0.8725, 0.1096, 0.0432], ["As", 0.6076, 0.8728, 0.0494], ["As", 0.8955, 0.6219, 0.0438], ["Al", 0.995, 0.2356, 0.0003], ["In", 0.2069, 0.027, 0.9871], ["Al", 0.9965, 0.7639, 0.9974], ["In", 0.238, 0.5065, 0.011], ["Al", 0.4626, 0.294, 0.0052], ["In", 0.7497, 0.9493, 0.9918], ["Al", 0.5075, 0.7679, 0.9887], ["In", 0.7982, 0.46, 0.998], ["O", 0.4704, 0.583, 0.6132], ["O", 0.965, 0.4704, 0.5099], ["O", 0.3274, 0.0462, 0.9301], ["O", 0.5591, 0.3695, 0.6531], ["O", 0.1298, 0.0961, 0.8634], ["Al", 0.872, 0.9755, 0.5547], ["O", 0.5026, 0.2157, 0.9595], ["O", 0.9452, 0.7751, 0.8757], ["Al", 0.5438, 0.7134, 0.6145], ["O", 0.9422, 0.0646, 0.7315], ["O", 0.0964, 0.9212, 0.6702], ["O", 0.9616, 0.0857, 0.5313], ["O", 0.8299, 0.8962, 0.6676], ["O", 0.9043, 0.6827, 0.6316], ["O", 0.0545, 0.2455, 0.7729], ["O", 0.3822, 0.4082, 0.9836], ["Al", 0.4038, 0.2524, 0.7343], ["O", 0.4273, 0.4661, 0.5268], ["Al", 0.8271, 0.3704, 0.7473], ["O", 0.1784, 0.3756, 0.7158], ["O", 0.7098, 0.481, 0.8518], ["Al", 0.0366, 0.0974, 0.9111], ["Al", 0.4665, 0.5012, 0.6608], ["O", 0.7696, 0.7033, 0.7259], ["Al", 0.1401, 0.3447, 0.5788], ["Al", 0.2263, 0.6532, 0.6921], ["O", 0.7153, 0.0859, 0.7629], ["O", 0.4794, 0.8905, 0.8831], ["O", 0.6992, 0.0789, 0.6701], ["Al", 0.3648, 0.8987, 0.9222], ["O", 0.5311, 0.1337, 0.8883], ["O", 0.5956, 0.0118, 0.5432], ["Al", 0.2744, 0.9493, 0.5294], ["Al", 0.0468, 0.1994, 0.8343], ["O", 0.0489, 0.4826, 0.6414], ["O", 0.7541, 0.7086, 0.8143], ["O", 0.1588, 0.3055, 0.8343], ["Al", 0.0441, 0.4252, 0.6938], ["O", 0.1065, 0.9566, 0.9231], ["Al", 0.451, 0.3941, 0.8602], ["O", 0.726, 0.8915, 0.8768], ["Al", 0.9565, 0.9531, 0.6938], ["O", 0.5457, 0.5705, 0.7071], ["Al", 0.0949, 0.13, 0.5482], ["O", 0.7312, 0.5224, 0.9396], ["Al", 0.0397, 0.5665, 0.7615], ["O", 0.3611, 0.2884, 0.8883], ["O", 0.6217, 0.1582, 0.4921], ["Al", 0.6811, 0.9232, 0.6768], ["O", 0.1337, 0.0936, 0.6024], ["Al", 0.4055, 0.5244, 0.9485], ["Al", 0.041, 0.1736, 0.7238], ["O", 0.3681, 0.1646, 0.6071], ["O", 0.7841, 0.2831, 0.6233], ["O", 0.0978, 0.5974, 0.7109], ["Al", 0.6635, 0.4005, 0.8064], ["O", 0.4365, 0.8284, 0.7899], ["O", 0.445, 0.3869, 0.7458], ["Al", 0.8243, 0.812, 0.8453], ["O", 0.8164, 0.6792, 0.5317], ["O", 0.9442, 0.0956, 0.8142], ["Al", 0.4331, 0.9279, 0.8303], ["O", 0.3921, 0.0473, 0.5288], ["O", 0.5594, 0.2118, 0.5823], ["Al", 0.7988, 0.5752, 0.6251], ["O", 0.3883, 0.8408, 0.9715], ["Al", 0.2677, 0.1435, 0.6492], ["O", 0.5535, 0.3054, 0.8283], ["O", 0.9265, 0.3426, 0.9703], ["O", 0.9861, 0.2837, 0.6861], ["O", 0.4083, 0.7859, 0.6337], ["Al", 0.0467, 0.2006, 0.6408], ["O", 0.7414, 0.2879, 0.709], ["O", 0.2115, 0.4652, 0.5635], ["O", 0.0796, 0.8913, 0.8283], ["O", 0.7088, 0.0671, 0.9402], ["O", 0.1465, 0.6338, 0.8662], ["Al", 0.9163, 0.5742, 0.5442], ["O", 0.7862, 0.2951, 0.7947], ["O", 0.3567, 0.255, 0.6795], ["Al", 0.9799, 0.8648, 0.9212], ["O", 0.8953, 0.8517, 0.9705], ["O", 0.3718, 0.403, 0.6194], ["O", 0.9392, 0.0913, 0.6457], ["O", 0.9729, 0.6726, 0.7915], ["O", 0.1813, 0.2939, 0.6308], ["Al", 0.2599, 0.0702, 0.7841], ["O", 0.0007, 0.2796, 0.5866], ["Al", 0.2388, 0.5787, 0.8191], ["Al", 0.4681, 0.0862, 0.5763], ["O", 0.1784, 0.6985, 0.6388], ["Al", 0.4924, 0.0122, 0.749], ["Al", 0.1759, 0.9515, 0.8664], ["O", 0.3246, 0.8366, 0.5025], ["O", 0.3207, 0.531, 0.6806], ["O", 0.3513, 0.6066, 0.7724], ["O", 0.0733, 0.7399, 0.9491], ["Al", 0.0489, 0.6242, 0.6266], ["Al", 0.6296, 0.1904, 0.9294], ["Al", 0.6204, 0.9031, 0.5825], ["Al", 0.6697, 0.6673, 0.5458], ["O", 0.5436, 0.9327, 0.7039], ["O", 0.2745, 0.5933, 0.9454], ["O", 0.5527, 0.5295, 0.8048], ["O", 0.2994, 0.9946, 0.8327], ["Al", 0.8083, 0.1408, 0.8007], ["O", 0.1465, 0.1374, 0.6847], ["O", 0.0435, 0.6322, 0.5686], ["Al", 0.7753, 0.0307, 0.8908], ["O", 0.1451, 0.4888, 0.7893], ["Al", 0.1074, 0.9469, 0.6142], ["Al", 0.4621, 0.2802, 0.6211], ["O", 0.7072, 0.3035, 0.9141], ["O", 0.2906, 0.2183, 0.7714], ["Al", 0.6975, 0.5794, 0.7183], ["O", 0.8613, 0.8885, 0.7997], ["Al", 0.8029, 0.1313, 0.6325], ["O", 0.2247, 0.8892, 0.5828], ["Al", 0.2294, 0.3638, 0.8775], ["Al", 0.1702, 0.5953, 0.5414], ["Al", 0.2837, 0.7602, 0.6031], ["O", 0.9478, 0.4564, 0.7385], ["O", 0.566, 0.7735, 0.5612], ["O", 0.3199, 0.4687, 0.8481], ["O", 0.0765, 0.1484, 0.9656], ["Al", 0.5808, 0.152, 0.836], ["O", 0.9141, 0.004, 0.9044], ["O", 0.14, 0.0086, 0.758], ["Al", 0.7057, 0.3611, 0.6613], ["O", 0.7696, 0.8735, 0.5781], ["O", 0.3448, 0.0043, 0.7442], ["Al", 0.1893, 0.6932, 0.9162], ["O", 0.9751, 0.9013, 0.5926], ["Al", 0.8602, 0.3334, 0.5756], ["O", 0.4976, 0.4796, 0.9048], ["O", 0.894, 0.9062, 0.5021], ["O", 0.7553, 0.5013, 0.6713], ["O", 0.9178, 0.4522, 0.8908], ["Al", 0.2179, 0.9452, 0.7092], ["Al", 0.4423, 0.9202, 0.6573], ["Al", 0.3665, 0.5122, 0.575], ["O", 0.6213, 0.5978, 0.5015], ["Al", 0.6739, 0.1654, 0.5472], ["O", 0.1979, 0.7205, 0.7996], ["O", 0.7776, 0.0867, 0.5793], ["Al", 0.1752, 0.3377, 0.7763], ["O", 0.1741, 0.2511, 0.5344], ["Al", 0.066, 0.7389, 0.8327], ["Al", 0.9939, 0.9629, 0.7824], ["O", 0.7196, 0.4732, 0.7583], ["O", 0.1452, 0.6091, 0.4865], ["O", 0.9807, 0.2281, 0.888], ["O", 0.7726, 0.2817, 0.5344], ["O", 0.5217, 0.1571, 0.73], ["O", 0.6231, 0.8219, 0.9552], ["O", 0.6292, 0.8239, 0.6395], ["Al", 0.2672, 0.3821, 0.6682], ["Al", 0.4677, 0.5266, 0.7568], ["O", 0.8529, 0.4841, 0.5847], ["O", 0.2561, 0.8255, 0.8938], ["O", 0.5147, 0.0404, 0.8061], ["O", 0.2691, 0.789, 0.7167], ["O", 0.6785, 0.6297, 0.6018], ["O", 0.6101, 0.6816, 0.8816], ["Al", 0.6081, 0.8255, 0.9001], ["Al", 0.6047, 0.5795, 0.9233], ["Al", 0.7784, 0.425, 0.8978], ["Al", 0.4069, 0.1676, 0.917], ["Al", 0.0014, 0.3583, 0.9171], ["Al", 0.8657, 0.7643, 0.7634], ["O", 0.1517, 0.0251, 0.5107], ["O", 0.9711, 0.8515, 0.7362], ["O", 0.7254, 0.1191, 0.8484], ["O", 0.5122, 0.6257, 0.9641], ["O", 0.5135, 0.9847, 0.6141], ["Al", 0.8626, 0.8248, 0.6187], ["O", 0.2956, 0.6537, 0.5641], ["Al", 0.6565, 0.614, 0.833], ["O", 0.3118, 0.995, 0.6641], ["Al", 0.6708, 0.1572, 0.7186], ["Al", 0.3198, 0.7546, 0.7701], ["O", 0.1465, 0.3837, 0.922]]}, "structure_after_r2scan": {"lattice_angstrom": [[11.771, 0.0, 0.0], [0.0, 11.771, 0.0], [0.0, 0.0, 30.985]], "sites_fractional": [["Al", 0.9996, 0.9891, 0.4864], ["In", 0.2717, 0.2847, 0.4863], ["Al", 0.0262, 0.5111, 0.4636], ["In", 0.24, 0.7349, 0.458], ["Al", 0.5165, 0.0297, 0.4916], ["In", 0.746, 0.2514, 0.4688], ["Al", 0.4843, 0.4875, 0.4837], ["In", 0.7917, 0.7708, 0.4724], ["As", 0.1276, 0.3643, 0.4262], ["As", 0.3882, 0.1344, 0.4351], ["As", 0.1013, 0.8793, 0.4255], ["As", 0.3973, 0.6139, 0.4263], ["As", 0.6049, 0.3801, 0.4289], ["As", 0.8978, 0.1247, 0.4313], ["As", 0.6122, 0.8765, 0.4378], ["As", 0.8933, 0.6292, 0.4218], ["Al", 0.0011, 0.2467, 0.38], ["In", 0.2519, 0.0067, 0.3837], ["Al", 0.003, 0.7549, 0.3762], ["In", 0.2536, 0.4994, 0.3789], ["Al", 0.498, 0.2494, 0.3812], ["In", 0.7492, 0.9995, 0.3843], ["Al", 0.5061, 0.7522, 0.3824], ["In", 0.7458, 0.4998, 0.3805], ["As", 0.1142, 0.125, 0.3324], ["As", 0.3858, 0.375, 0.3324], ["As", 0.1142, 0.625, 0.3324], ["As", 0.3858, 0.875, 0.3324], ["As", 0.6142, 0.125, 0.3324], ["As", 0.8858, 0.375, 0.3324], ["As", 0.6142, 0.625, 0.3324], ["As", 0.8858, 0.875, 0.3324], ["Al", 0.0, 0.0, 0.2849], ["In", 0.25, 0.25, 0.2849], ["Al", 0.0, 0.5, 0.2849], ["In", 0.25, 0.75, 0.2849], ["Al", 0.5, 0.0, 0.2849], ["In", 0.75, 0.25, 0.2849], ["Al", 0.5, 0.5, 0.2849], ["In", 0.75, 0.75, 0.2849], ["As", 0.1142, 0.375, 0.2374], ["As", 0.3858, 0.125, 0.2374], ["As", 0.1142, 0.875, 0.2374], ["As", 0.3858, 0.625, 0.2374], ["As", 0.6142, 0.375, 0.2374], ["As", 0.8858, 0.125, 0.2374], ["As", 0.6142, 0.875, 0.2374], ["As", 0.8858, 0.625, 0.2374], ["Al", 0.0, 0.25, 0.1899], ["In", 0.25, 0.0, 0.1899], ["Al", 0.0, 0.75, 0.1899], ["In", 0.25, 0.5, 0.1899], ["Al", 0.5, 0.25, 0.1899], ["In", 0.75, 0.0, 0.1899], ["Al", 0.5, 0.75, 0.1899], ["In", 0.75, 0.5, 0.1899], ["As", 0.1142, 0.125, 0.1425], ["As", 0.3858, 0.375, 0.1425], ["As", 0.1142, 0.625, 0.1425], ["As", 0.3858, 0.875, 0.1425], ["As", 0.6142, 0.125, 0.1425], ["As", 0.8858, 0.375, 0.1425], ["As", 0.6142, 0.625, 0.1425], ["As", 0.8858, 0.875, 0.1425], ["Al", 0.997, 0.0012, 0.0932], ["In", 0.2515, 0.2473, 0.096], ["Al", 0.0011, 0.4982, 0.0957], ["In", 0.249, 0.7539, 0.0944], ["Al", 0.4958, 0.0035, 0.0933], ["In", 0.7509, 0.2433, 0.093], ["Al", 0.5007, 0.5021, 0.0938], ["In", 0.7516, 0.7462, 0.094], ["As", 0.1025, 0.3606, 0.0495], ["As", 0.3723, 0.1262, 0.0425], ["As", 0.1136, 0.8794, 0.0445], ["As", 0.3858, 0.6311, 0.049], ["As", 0.6197, 0.3751, 0.0441], ["As", 0.8704, 0.1047, 0.0432], ["As", 0.6025, 0.8639, 0.0497], ["As", 0.8932, 0.6166, 0.0439], ["Al", 0.9945, 0.2283, 0.0004], ["In", 0.2117, 0.0244, 0.9894], ["Al", 0.9933, 0.7572, 0.9978], ["In", 0.2369, 0.4983, 0.0108], ["Al", 0.4631, 0.286, 0.0018], ["In", 0.7462, 0.9436, 0.9936], ["Al", 0.5002, 0.7546, 0.9889], ["In", 0.7962, 0.4537, 0.9977], ["O", 0.4571, 0.5629, 0.6103], ["O", 0.9515, 0.4588, 0.5073], ["O", 0.3247, 0.0356, 0.9295], ["O", 0.5469, 0.3539, 0.6542], ["O", 0.1246, 0.0866, 0.8621], ["Al", 0.8644, 0.9607, 0.5575], ["O", 0.4998, 0.2076, 0.9557], ["O", 0.94, 0.7662, 0.8755], ["Al", 0.5305, 0.6951, 0.6139], ["O", 0.9175, 0.0552, 0.7337], ["O", 0.0804, 0.91, 0.6724], ["O", 0.9525, 0.0733, 0.5348], ["O", 0.8126, 0.8806, 0.6684], ["O", 0.8923, 0.6642, 0.6332], ["O", 0.0404, 0.2422, 0.7751], ["O", 0.378, 0.3992, 0.9825], ["Al", 0.3922, 0.234, 0.735], ["O", 0.381, 0.4246, 0.5191], ["Al", 0.823, 0.3594, 0.7487], ["O", 0.1696, 0.3613, 0.7164], ["O", 0.7053, 0.4742, 0.8527], ["Al", 0.0334, 0.0869, 0.9117], ["Al", 0.457, 0.4853, 0.6595], ["O", 0.7557, 0.6932, 0.7269], ["Al", 0.1188, 0.3357, 0.5849], ["Al", 0.2195, 0.6361, 0.6889], ["O", 0.6842, 0.1134, 0.7779], ["O", 0.4703, 0.8739, 0.8827], ["O", 0.6872, 0.0598, 0.6779], ["Al", 0.3563, 0.8868, 0.9225], ["O", 0.5271, 0.1239, 0.8833], ["O", 0.5869, 0.9965, 0.5443], ["Al", 0.265, 0.9369, 0.5307], ["Al", 0.0403, 0.1936, 0.8357], ["O", 0.0428, 0.4596, 0.6397], ["O", 0.7488, 0.6981, 0.8144], ["O", 0.1508, 0.3001, 0.8351], ["Al", 0.0356, 0.4063, 0.6936], ["O", 0.1013, 0.946, 0.9214], ["Al", 0.4471, 0.3808, 0.8591], ["O", 0.719, 0.8794, 0.8784], ["Al", 0.9364, 0.9445, 0.6946], ["O", 0.5362, 0.5541, 0.7064], ["Al", 0.0872, 0.1191, 0.5504], ["O", 0.7292, 0.517, 0.9394], ["Al", 0.0332, 0.5579, 0.7592], ["O", 0.3556, 0.2768, 0.8865], ["O", 0.6155, 0.146, 0.4946], ["Al", 0.662, 0.9029, 0.6777], ["O", 0.1211, 0.0777, 0.6055], ["Al", 0.3998, 0.5136, 0.9466], ["Al", 0.0306, 0.154, 0.7297], ["O", 0.3573, 0.149, 0.606], ["O", 0.7696, 0.2638, 0.6281], ["O", 0.0884, 0.5841, 0.7075], ["Al", 0.6613, 0.3923, 0.8076], ["O", 0.4244, 0.8319, 0.7837], ["O", 0.4349, 0.3701, 0.7454], ["Al", 0.8166, 0.8011, 0.8466], ["O", 0.794, 0.6546, 0.5291], ["O", 0.9366, 0.0883, 0.8164], ["Al", 0.4225, 0.9145, 0.8309], ["O", 0.3842, 0.0328, 0.5294], ["O", 0.5508, 0.1938, 0.5848], ["Al", 0.7864, 0.5572, 0.6261], ["O", 0.3816, 0.8293, 0.9715], ["Al", 0.2545, 0.132, 0.6467], ["O", 0.552, 0.2952, 0.827], ["O", 0.9264, 0.3365, 0.9708], ["O", 0.9789, 0.2638, 0.6891], ["O", 0.396, 0.7678, 0.6311], ["Al", 0.0316, 0.1807, 0.6437], ["O", 0.7277, 0.2723, 0.7135], ["O", 0.1921, 0.453, 0.5669], ["O", 0.0712, 0.8813, 0.8265], ["O", 0.6988, 0.0562, 0.9414], ["O", 0.1408, 0.625, 0.8649], ["Al", 0.8993, 0.5554, 0.5433], ["O", 0.7933, 0.2978, 0.7996], ["O", 0.3478, 0.2383, 0.6793], ["Al", 0.9752, 0.8545, 0.9217], ["O", 0.8912, 0.8439, 0.9713], ["O", 0.3603, 0.3831, 0.6176], ["O", 0.9251, 0.0721, 0.6499], ["O", 0.9671, 0.6636, 0.79], ["O", 0.1698, 0.2734, 0.634], ["Al", 0.2422, 0.0634, 0.7873], ["O", 0.9844, 0.2618, 0.5919], ["Al", 0.2346, 0.5696, 0.8186], ["Al", 0.4597, 0.0684, 0.5773], ["O", 0.1677, 0.6789, 0.6358], ["Al", 0.4627, 0.9779, 0.7504], ["Al", 0.1663, 0.9395, 0.8661], ["O", 0.3138, 0.8207, 0.5059], ["O", 0.3121, 0.5115, 0.6794], ["O", 0.3512, 0.5949, 0.7749], ["O", 0.0677, 0.731, 0.9489], ["Al", 0.0365, 0.6046, 0.6271], ["Al", 0.6266, 0.181, 0.9245], ["Al", 0.6109, 0.8843, 0.5827], ["Al", 0.6513, 0.6415, 0.5468], ["O", 0.5222, 0.9099, 0.7036], ["O", 0.2694, 0.5838, 0.944], ["O", 0.5499, 0.519, 0.8038], ["O", 0.2891, 0.9802, 0.8326], ["Al", 0.805, 0.1474, 0.8086], ["O", 0.1398, 0.1164, 0.6883], ["O", 0.0252, 0.6153, 0.5687], ["Al", 0.7696, 0.0165, 0.8939], ["O", 0.1396, 0.4821, 0.7877], ["Al", 0.0972, 0.9286, 0.6161], ["Al", 0.4513, 0.2619, 0.6225], ["O", 0.7073, 0.2969, 0.9152], ["O", 0.278, 0.2084, 0.7727], ["Al", 0.6878, 0.5667, 0.7187], ["O", 0.8466, 0.8806, 0.8012], ["Al", 0.7873, 0.1119, 0.6377], ["O", 0.2127, 0.8736, 0.5836], ["Al", 0.2259, 0.3555, 0.8778], ["Al", 0.1533, 0.5805, 0.5418], ["Al", 0.2727, 0.7417, 0.6002], ["O", 0.9405, 0.4468, 0.737], ["O", 0.5564, 0.7555, 0.5609], ["O", 0.3155, 0.4589, 0.8478], ["O", 0.0756, 0.1385, 0.966], ["Al", 0.5845, 0.1343, 0.8292], ["O", 0.9091, 0.9947, 0.9063], ["O", 0.1141, 0.0211, 0.7602], ["Al", 0.6921, 0.3441, 0.6655], ["O", 0.7608, 0.8556, 0.5783], ["O", 0.3152, 0.9974, 0.7434], ["Al", 0.1823, 0.6823, 0.9155], ["O", 0.9641, 0.8843, 0.5954], ["Al", 0.845, 0.3141, 0.5805], ["O", 0.4935, 0.467, 0.9037], ["O", 0.8887, 0.8948, 0.5043], ["O", 0.7453, 0.4842, 0.6727], ["O", 0.9163, 0.444, 0.8907], ["Al", 0.1935, 0.9711, 0.7068], ["Al", 0.4222, 0.9011, 0.657], ["Al", 0.3485, 0.4894, 0.5732], ["O", 0.5831, 0.5491, 0.5148], ["Al", 0.6653, 0.1469, 0.5499], ["O", 0.1936, 0.7113, 0.7978], ["O", 0.7666, 0.0686, 0.5838], ["Al", 0.1651, 0.33, 0.7771], ["O", 0.1607, 0.2448, 0.5399], ["Al", 0.0609, 0.729, 0.831], ["Al", 0.9758, 0.9557, 0.7839], ["O", 0.7141, 0.4611, 0.7583], ["O", 0.133, 0.5997, 0.4871], ["O", 0.9778, 0.219, 0.8895], ["O", 0.7624, 0.2642, 0.5382], ["O", 0.5019, 0.1302, 0.7306], ["O", 0.6157, 0.8091, 0.956], ["O", 0.6179, 0.8037, 0.6394], ["Al", 0.259, 0.3645, 0.6694], ["Al", 0.4612, 0.5093, 0.7569], ["O", 0.8407, 0.466, 0.5856], ["O", 0.249, 0.8137, 0.8931], ["O", 0.501, 0.0226, 0.8052], ["O", 0.2743, 0.7603, 0.7125], ["O", 0.6657, 0.6111, 0.6035], ["O", 0.6023, 0.6712, 0.8812], ["Al", 0.6003, 0.8134, 0.9012], ["Al", 0.5999, 0.5674, 0.9226], ["Al", 0.7768, 0.4182, 0.8982], ["Al", 0.4055, 0.155, 0.9138], ["Al", 0.9989, 0.3508, 0.9177], ["Al", 0.853, 0.7537, 0.7646], ["O", 0.1421, 0.0123, 0.5139], ["O", 0.9553, 0.8447, 0.7375], ["O", 0.7244, 0.1139, 0.855], ["O", 0.5058, 0.6138, 0.9627], ["O", 0.5019, 0.9651, 0.6151], ["Al", 0.8495, 0.8069, 0.6204], ["O", 0.2851, 0.634, 0.5615], ["Al", 0.65, 0.6042, 0.8331], ["O", 0.2966, 0.9838, 0.662], ["Al", 0.6515, 0.1437, 0.725], ["Al", 0.3136, 0.7399, 0.7662], ["O", 0.1441, 0.3747, 0.9226]]}, "definitions": "The barrier for holes is the channel's valence edge less the insulator's, and that for electrons is the insulator's conduction edge less the channel's. By our own rule, the glass's valence edge passes over one filled level for every 20 anions, which in oxides usually puts it 0.2 to 0.7 eV under the highest, and with nitrogen can put it further. Its conduction edge passes over up to as many empty levels that are spread over fewer than ten atoms.", "run_times": ["r²SCAN and HSE06 on the channel's crystal in our DFT code (8 atoms): 322 s on 16 vCPUs (Intel Xeon).", "melt, quench and vibrations of the glass with PET-MAD, 6 runs (125 atoms): 1,840 to 2,189 s each on 4 vCPUs (Intel Xeon).", "r²SCAN relaxation of the glass in our DFT code, 6 runs (125 atoms): 111 to 282 s each on 16 vCPUs (AMD EPYC, Intel Xeon).", "levels of the glass in our DFT code, once with HSE06 and twice with dielectric-dependent PBE0, 6 runs (125 atoms): 141 to 354 s each on 16 vCPUs (AMD EPYC, Intel Xeon).", "melt and quench of the insulator on the channel with PET-MAD, 10 runs (270 atoms): 709 to 1,705 s each on 16 vCPUs (AMD EPYC, Intel Xeon).", "r²SCAN relaxation of the stack in our DFT code, 10 runs (270 atoms): 122 to 547 s each on 16 vCPUs (AMD EPYC, Intel Xeon)."]}